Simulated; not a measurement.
{"series": "Guests making the same hops into vacancies of amorphous W₃₆Si₁₄N₅₀, in which only the guest changes", "guest": "Mg", "host": "amorphous W₃₆Si₁₄N₅₀", "what": "One Mg atom on a site of W, hopping into a vacancy of that site's element beside it. A real glass needn't diffuse by vacancies, which can close up, above all when it's warm.", "method": "Plane-wave PAW DFT in our DFT code, in neutral cells at the host's own lattice, with a Gaussian smearing of 0.1 eV and no vibrational terms. r²SCAN relaxed the atoms to about 0.025 eV/Å, and ran climbing-image elastic bands to 0.06, at the one k-point (¼, ¼, ¼) and without the program's default test that a top has only one unstable direction. Its energies are single points with a search for lower electronic states, on a shifted 2×2×2 mesh, with a smooth cutoff centred on 510 eV, and are extrapolated to no smearing. PBEsol and RPBE have the same structures, scaled to the host's volume in that functional, with no relaxation or search of their own, so a very low barrier can come out negative. They start from r²SCAN's state, or for a foreign guest from V to Ni afresh, with a moment on it.", "search": "The learned potential PET-MAD-S 1.6 tried 24 random vacancies, each with up to three of its nearest like atoms. 24 stayed open at both ends of a hop with a barrier, and each took its easiest such hop. r²SCAN ran 12 of them for the host's own atom, and these are among those that it confirmed. So they aren't a fair sample of all its sites, and probably favour that atom over a guest. A guest starts from that atom's band. The potential also relaxed three bowed paths for it, and r²SCAN ran the lowest that went another way, if that was about as low. Other neighbours' hops, and the vacancy's way back round the guest, weren't tried.", "definitions": "The substitution energy is that of exchanging a host atom for the guest, with both elements as reservoirs. It and the binding count from any lower state to which the host relaxed once its atom was put back (host_settled_by_eV). A vacancy's formation energy is against its own element too. The binding is positive where the guest makes the vacancy cheaper to form. The barrier is the path's top over its start. The activation over the host's own atom is the guest's barrier, less that atom's on the same hop and less the binding. An element's reference is its crystal, relaxed in each functional: hexagonal close-packed Mg; body-centred cubic W. A rate is (kT/h) exp(−barrier/kT), with that prefactor assumed, for a guest that is already at the start. It ignores the hop back, and so is no rate of diffusion. Neighbours lie within 0.45 Å of the sum of the two covalent radii. Charges and volumes are Bader's, and are null where the program warned of unstable basins at or beside the guest, and for Be, whose charges proved erratic. Moments are Hirshfeld's, and in a host that is otherwise no magnet a small one on the cell alone may be an artefact. atoms_near lists those within 3.6 Å of the guest, by their x, y and z from it in Å. band is at the one k-point, and gives each image's distance of the guest from its start in Å, and its energy in eV. Of the other bands, an unfinished one was usually stopped as too high, so its top is no saddle, and one to no well ends under 0.05 eV below its top. band's_warnings are the program's own codes. estimated_change_at_a_relaxed_volume_eV comes from the pressures and the bulk modulus, and isn't included in any value.", "lab_check": "This sort of host hasn't been checked. In metallic glasses, changes between guests in the main method's mean activation over the host's own atom missed those in measured activation energies of diffusion by 105% of their size.", "known_errors": "Sites differ, and one guest's barriers in one host scatter by a median 60% of their mean. A missed path leaves a barrier too high. Twice as many bowed paths from another seed moved 48 barriers by a mean of 0.000 eV (0.0% of their mean size). Going from the one k-point to the mesh moved 1309 barriers of voids and vacancies by a mean of 0.05 eV (5% of their mean size), and a 3×3×3 mesh then moved 16 voids' barriers by a mean of 0.02 eV (1% of their mean size). VASP's r²SCAN, on the same structures, differed from 23 barriers by a mean of 0.005 eV (0.5% of their mean size). The test of a top's order left 13 voids' barriers unchanged, 12 of them in metallic glasses. Three more, in trial cells of nitrides, gave no comparison, as the repeat found a lower start. No larger cell was tried.", "the_host": {"cells": "3 periodic cells with no surface, chosen from four or five for a low energy and no strong Bragg peak, though so small a cell can be partly ordered or demixed. Learned potentials quenched them from the melt (NEP89, under 1 GPa, at about 100 K/ps; PET-MAD-S 1.6 at about 200 K/ps), with springs to keep hot anions from pairing. The learned PET-MAD-S 1.6 annealed each briefly and kept whichever of 410 or more local disturbances, swaps of unlike atoms among them, lowered it, and r²SCAN relaxed it to about zero stress. Such a glass can still settle further, and a deposited film can be more porous, less pure or crystalline.", "atoms_in_a_cell": {"N": 56, "Si": 16, "W": 40}, "in_r²SCAN_without_spin": {"density_g_cm3": 10.64, "one_cell's_rough_bulk_modulus_GPa": 210, "states_at_the_Fermi_level_per_eV_and_atom": 0.23}}, "over_the_hops": {"on_W_sites": {"substitution_energy_eV": {"count": 4, "mean": {"r²SCAN": -1.14, "PBEsol": -0.82, "RPBE": -0.96}, "r²SCAN's_range": [-1.59, -0.7], "r²SCAN's_standard_error": 0.22, "methods'_agreement_beyond_0.05_eV": {"on_each_member's_sign": {"agree": 4, "disagree": 0}, "on_each_pair's_order": {"agree": 5, "disagree": 1}}}, "barrier_eV": {"count": 4, "mean": {"r²SCAN": 0.9, "PBEsol": 0.85, "RPBE": 0.78}, "r²SCAN's_range": [0.48, 1.64], "r²SCAN's_standard_error": 0.26, "methods'_agreement_beyond_0.05_eV": {"on_each_member's_sign": {"agree": 4, "disagree": 0}, "on_each_pair's_order": {"agree": 5, "disagree": 0, "too_close_to_tell": 1}}}, "activation_over_the_host's_own_atom_eV": {"count": 1, "mean": {"r²SCAN": -0.77, "PBEsol": -0.84, "RPBE": -0.76}, "methods'_agreement_beyond_0.05_eV": {"on_each_member's_sign": {"agree": 1, "disagree": 0}}}}}, "hops": [{"hop": 1, "cell": 1, "between_sites_of": "W", "no_binding": "Beside the vacancy the guest led to an arrangement that is lower for the host's own atom too, and that gain would count as binding.", "doubts": ["At the start, the guest lies over 1 Å from its place in the hop of the host's own atom."], "barrier_eV": {"r²SCAN": 0.48, "PBEsol": 0.39, "RPBE": 0.3}, "end_over_start_eV": {"r²SCAN": -1.12, "PBEsol": -1.05, "RPBE": -0.94}, "substitution_energy_eV": {"r²SCAN": -1.44, "PBEsol": -1.16, "RPBE": -1.27}, "log10_of_the_hop's_rate_per_s": {"100 °C": {"r²SCAN": 6.5, "PBEsol": 7.7, "RPBE": 8.8, "spread": 2.3}, "400 °C": {"r²SCAN": 9.6, "PBEsol": 10.3, "RPBE": 10.9, "spread": 1.3}}, "in_r²SCAN": {"with_no_vacancy": {"distance_from_the_site_Å": 0.8, "neighbours": {"N": {"count": 2, "shortest_Å": 2.07, "mean_Å": 2.09}, "Si": {"count": 1, "shortest_Å": 2.68, "mean_Å": 2.68}, "W": {"count": 6, "shortest_Å": 2.92, "mean_Å": 3.13}}, "charge_e": 1.68, "volume_Å³": 5.7, "moment_μB": 0.0}, "at_the_start": {"neighbours": {"N": {"count": 3, "shortest_Å": 2.18, "mean_Å": 2.21}, "Si": {"count": 2, "shortest_Å": 2.73, "mean_Å": 2.82}, "W": {"count": 5, "shortest_Å": 3.19, "mean_Å": 3.22}}, "charge_e": 1.71, "volume_Å³": 5.7, "moment_μB": 0.0, "cell's_moment_μB": 0.1}, "at_the_top": {"neighbours": {"N": {"count": 1, "shortest_Å": 2.39, "mean_Å": 2.39}, "Si": {"count": 2, "shortest_Å": 2.64, "mean_Å": 2.66}, "W": {"count": 5, "shortest_Å": 2.84, "mean_Å": 3.13}}, "charge_e": 1.6, "volume_Å³": 7.0, "moment_μB": 0.0, "atoms_near": "N -0.79 -2.23 0.33; Si 0.55 1.77 1.87; Si 0.75 -0.80 -2.45; W -2.56 -1.17 0.39; Si 2.48 1.27 -1.09; W 2.58 -1.27 -0.82; N 1.20 1.93 -2.03; W 0.67 -2.95 -0.86; N 0.79 2.97 0.78; N 2.62 -1.32 1.23; W -2.01 1.13 2.26; N -2.26 -1.53 -1.76; N -2.30 -0.84 2.34; W -1.45 0.16 -3.13; N 1.80 1.00 2.81; N -3.47 0.43 -0.29; N -2.13 2.65 1.00"}, "moving_most_across_the_top": "the guest", "at_the_end": {"neighbours": {"N": {"count": 4, "shortest_Å": 2.1, "mean_Å": 2.19}, "Si": {"count": 1, "shortest_Å": 2.69, "mean_Å": 2.69}, "W": {"count": 4, "shortest_Å": 3.11, "mean_Å": 3.26}}, "charge_e": 1.71, "volume_Å³": 5.7, "moment_μB": 0.0}, "jump_Å": 3.82, "neighbours_left_behind": 8, "other_atoms_that_moved_over_1_Å": [], "band": [[0.0, 0.0], [0.5, 0.13], [1.1, 0.3], [1.6, 0.49], [2.1, 0.54], [2.6, 0.34], [3.0, -0.22], [3.5, -0.81], [3.8, -1.05]], "other_bands'_tops_eV": ["0.54"], "moved_with_spin": false, "rise_in_the_cell's_pressure_from_start_to_top_GPa": 0.21, "estimated_change_at_a_relaxed_volume_eV": {"barrier": -0.01}}}, {"hop": 2, "cell": 1, "between_sites_of": "W", "barrier_eV": {"r²SCAN": 1.64, "PBEsol": 1.48, "RPBE": 1.38}, "end_over_start_eV": {"r²SCAN": 1.25, "PBEsol": 1.12, "RPBE": 1.01}, "substitution_energy_eV": {"r²SCAN": -1.59, "PBEsol": -1.04, "RPBE": -1.37}, "activation_over_the_host's_own_atom_eV": {"r²SCAN": -0.77, "PBEsol": -0.84, "RPBE": -0.76}, "log10_of_the_hop's_rate_per_s": {"100 °C": {"r²SCAN": -9.3, "PBEsol": -7.0, "RPBE": -5.7, "spread": 3.6}, "400 °C": {"r²SCAN": 0.9, "PBEsol": 2.1, "RPBE": 2.8, "spread": 1.9}}, "in_r²SCAN": {"with_no_vacancy": {"distance_from_the_site_Å": 0.1, "neighbours": {"N": {"count": 4, "shortest_Å": 2.03, "mean_Å": 2.11}, "Si": {"count": 1, "shortest_Å": 2.84, "mean_Å": 2.84}, "W": {"count": 5, "shortest_Å": 2.87, "mean_Å": 3.07}}, "charge_e": 1.7, "volume_Å³": 5.1, "moment_μB": 0.0}, "at_the_start": {"neighbours": {"N": {"count": 5, "shortest_Å": 2.03, "mean_Å": 2.13}, "W": {"count": 5, "shortest_Å": 3.09, "mean_Å": 3.21}}, "charge_e": 1.73, "volume_Å³": 5.0, "moment_μB": 0.0, "cell's_moment_μB": 0.6, "atoms_near": "N -1.91 0.32 -0.59; N -0.06 -2.05 -0.19; N 0.42 1.23 -1.63; N 1.90 0.77 0.65; N -1.18 -0.05 2.00; Si 2.93 0.32 -0.75; W 0.55 -0.61 2.98; N 1.79 -1.79 1.79; N -1.18 -0.93 -2.75; W -1.34 1.09 -2.64; W -2.88 0.78 1.05; Si 1.79 2.49 0.97; W -0.10 -2.51 -2.11; W 0.27 -3.11 1.25; N 0.54 2.60 2.12; Si 2.92 -0.39 1.72; W 1.77 0.46 -2.99; W -2.86 -1.23 -1.66; W -0.89 1.84 2.88"}, "at_the_top": {"neighbours": {"N": {"count": 3, "shortest_Å": 1.96, "mean_Å": 2.0}, "W": {"count": 5, "shortest_Å": 2.83, "mean_Å": 2.96}}, "charge_e": 1.7, "volume_Å³": 5.2, "moment_μB": 0.0, "atoms_near": "N -1.17 1.21 -0.99; N 1.07 -1.44 -0.84; N -0.22 0.99 1.81; N -2.03 -1.63 -0.96; W 1.91 0.50 2.03; W 1.52 -2.21 1.03; W -2.11 1.87 0.58; N 2.36 1.70 0.06; N -0.89 -2.50 1.45; W -2.14 -0.25 -2.24; W 0.82 -1.42 -2.65; N -0.40 0.01 -3.30; N 3.13 -1.05 1.07; W -1.95 0.37 2.87"}, "moving_most_across_the_top": "the guest", "at_the_end": {"neighbours": {"N": {"count": 5, "shortest_Å": 2.06, "mean_Å": 2.14}, "W": {"count": 8, "shortest_Å": 2.81, "mean_Å": 3.06}}, "charge_e": 1.72, "volume_Å³": 4.8, "moment_μB": 0.0}, "jump_Å": 2.3, "neighbours_left_behind": 3, "other_atoms_that_moved_over_1_Å": [], "band": [[0.0, 0.0], [0.0, 0.12], [0.1, 0.5], [0.1, 0.66], [0.2, 0.87], [0.7, 1.19], [1.3, 1.58], [1.8], [2.2, 1.23], [2.2, 1.17], [2.3, 1.12]], "moved_with_spin": false, "rise_in_the_cell's_pressure_from_start_to_top_GPa": -0.09, "estimated_change_at_a_relaxed_volume_eV": {"barrier": 0.0}}}, {"hop": 3, "cell": 2, "between_sites_of": "W", "no_binding": "Beside the vacancy the guest led to an arrangement that is lower for the host's own atom too, and that gain would count as binding.", "doubts": ["Some of these results are doubtful; see the notes after them."], "barrier_eV": {"r²SCAN": 0.7, "PBEsol": 0.75, "RPBE": 0.71}, "end_over_start_eV": {"r²SCAN": -0.39, "PBEsol": -0.32, "RPBE": -0.2}, "substitution_energy_eV": {"r²SCAN": -0.7, "PBEsol": -0.45, "RPBE": -0.49}, "log10_of_the_hop's_rate_per_s": {"100 °C": {"r²SCAN": 3.5, "PBEsol": 2.7, "RPBE": 3.3, "spread": 0.8}, "400 °C": {"r²SCAN": 7.9, "PBEsol": 7.5, "RPBE": 7.9, "spread": 0.4}}, "host_settled_by_eV": {"r²SCAN": 0.35}, "in_r²SCAN": {"with_no_vacancy": {"distance_from_the_site_Å": 0.3, "neighbours": {"N": {"count": 3, "shortest_Å": 2.05, "mean_Å": 2.08}, "Si": {"count": 2, "shortest_Å": 2.54, "mean_Å": 2.59}, "W": {"count": 5, "shortest_Å": 2.8, "mean_Å": 2.98}}, "charge_e": null, "moment_μB": 0.0}, "at_the_start": {"neighbours": {"N": {"count": 3, "shortest_Å": 1.98, "mean_Å": 2.11}, "Si": {"count": 2, "shortest_Å": 2.57, "mean_Å": 2.6}, "W": {"count": 5, "shortest_Å": 2.89, "mean_Å": 3.1}}, "charge_e": null, "moment_μB": 0.0, "atoms_near": "N 1.19 -1.15 1.08; N -0.25 -1.59 -1.38; N 0.01 0.92 -2.04; Si -1.46 1.94 0.82; Si 0.62 -0.64 -2.48; W -2.65 -0.41 1.08; W 0.04 2.68 -1.21; N 1.22 1.42 2.27; W 2.55 -1.58 -0.31; Si -1.90 -1.87 -1.54; N -2.40 -2.16 0.17; W 1.75 2.62 0.84; N 2.36 -0.74 -2.20; W 2.72 0.02 2.02; N 2.09 2.46 -1.22"}, "at_the_top": {"neighbours": {"N": {"count": 2, "shortest_Å": 1.91, "mean_Å": 1.97}, "Si": {"count": 1, "shortest_Å": 2.45, "mean_Å": 2.45}, "W": {"count": 7, "shortest_Å": 2.75, "mean_Å": 3.2}}, "charge_e": 1.64, "volume_Å³": 5.9, "moment_μB": 0.0, "atoms_near": "N 1.25 -1.44 -0.08; N 1.25 1.18 1.08; Si -1.56 1.80 -0.53; W -2.66 -0.66 -0.19; W 2.82 -0.26 0.84; W 1.79 2.40 -0.34; N -0.18 -1.92 -2.56; N 0.00 0.70 -3.27; W 0.26 2.87 1.72; W 0.08 2.40 -2.39; W 2.49 -1.81 -1.54; W 1.57 -2.89 1.07; N -1.20 -1.12 3.12; N -2.40 -2.41 -1.05"}, "moving_most_across_the_top": "the guest", "at_the_end": {"neighbours": {"N": {"count": 3, "shortest_Å": 2.03, "mean_Å": 2.1}, "Si": {"count": 1, "shortest_Å": 2.85, "mean_Å": 2.85}, "W": {"count": 7, "shortest_Å": 2.88, "mean_Å": 3.12}}, "charge_e": 1.69, "volume_Å³": 5.5, "moment_μB": 0.0}, "jump_Å": 2.57, "neighbours_left_behind": 6, "other_atoms_that_moved_over_1_Å": [], "band": [[0.0, 0.0], [0.2, 0.07], [0.5, 0.32], [0.9, 0.56], [1.2, 0.66], [1.7, 0.43], [2.1, -0.08], [2.6, -0.41]], "moved_with_spin": false, "rise_in_the_cell's_pressure_from_start_to_top_GPa": 0.22, "estimated_change_at_a_relaxed_volume_eV": {"barrier": -0.01}}, "notes_on_the_results": {"doubts": ["The host settled by 0.3 eV around this guest, so its cell is no longer quite the one that other guests met."]}}, {"hop": 4, "cell": 3, "between_sites_of": "W", "no_binding": "Beside the vacancy the guest led to an arrangement that is lower for the host's own atom too, and that gain would count as binding.", "barrier_eV": {"r²SCAN": 0.77, "PBEsol": 0.78, "RPBE": 0.72}, "end_over_start_eV": {"r²SCAN": 0.16, "PBEsol": 0.15, "RPBE": 0.16}, "substitution_energy_eV": {"r²SCAN": -0.83, "PBEsol": -0.64, "RPBE": -0.69}, "log10_of_the_hop's_rate_per_s": {"100 °C": {"r²SCAN": 2.5, "PBEsol": 2.4, "RPBE": 3.2, "spread": 0.8}, "400 °C": {"r²SCAN": 7.4, "PBEsol": 7.3, "RPBE": 7.8, "spread": 0.5}}, "host_settled_by_eV": {"r²SCAN": 0.08}, "in_r²SCAN": {"with_no_vacancy": {"distance_from_the_site_Å": 0.2, "neighbours": {"N": {"count": 3, "shortest_Å": 1.96, "mean_Å": 2.16}, "Si": {"count": 2, "shortest_Å": 2.68, "mean_Å": 2.82}, "W": {"count": 5, "shortest_Å": 2.7, "mean_Å": 2.87}}, "charge_e": 1.65, "volume_Å³": 5.0, "moment_μB": 0.0}, "at_the_start": {"neighbours": {"N": {"count": 4, "shortest_Å": 1.97, "mean_Å": 2.09}, "Si": {"count": 1, "shortest_Å": 2.92, "mean_Å": 2.92}, "W": {"count": 4, "shortest_Å": 2.85, "mean_Å": 3.05}}, "charge_e": 1.7, "volume_Å³": 4.9, "moment_μB": 0.0, "cell's_moment_μB": 0.5, "atoms_near": "N 0.25 1.86 0.60; N 1.78 -0.93 0.07; N -0.22 0.18 -2.07; N -0.17 -1.32 1.86; W 1.07 -2.51 0.81; Si -1.26 -2.64 0.13; W -2.14 0.67 -1.95; Si -1.18 2.70 0.50; W -1.76 -0.23 2.47; Si 0.79 -0.89 -2.94; Si 1.71 2.61 0.60; W -3.13 -1.12 -0.22; Si 3.05 -0.87 -1.04; N -2.34 1.88 1.55"}, "at_the_top": {"neighbours": {"N": {"count": 3, "shortest_Å": 1.9, "mean_Å": 1.96}, "Si": {"count": 1, "shortest_Å": 2.81, "mean_Å": 2.81}, "W": {"count": 2, "shortest_Å": 2.83, "mean_Å": 2.9}}, "charge_e": 1.72, "volume_Å³": 5.5, "moment_μB": 0.0, "cell's_moment_μB": 0.3, "atoms_near": "N -0.35 1.84 -0.33; N 1.25 -1.27 -0.76; N -0.80 -1.56 1.07; N 2.29 1.52 0.53; Si 1.13 2.57 -0.26; W 0.40 -2.80 -0.02; N -0.76 0.02 -2.85; W -2.40 -0.43 1.68; N 1.20 -0.44 2.88; Si -1.82 2.57 -0.35; Si 2.48 -1.08 -1.90; Si -1.85 -2.70 -0.93; N -2.93 1.70 0.71"}, "moving_most_across_the_top": "the guest", "at_the_end": {"neighbours": {"N": {"count": 5, "shortest_Å": 2.0, "mean_Å": 2.12}, "Si": {"count": 1, "shortest_Å": 2.68, "mean_Å": 2.68}, "W": {"count": 4, "shortest_Å": 2.92, "mean_Å": 3.18}}, "charge_e": 1.72, "volume_Å³": 4.9, "moment_μB": 0.0, "cell's_moment_μB": 0.7}, "jump_Å": 2.06, "neighbours_left_behind": 4, "other_atoms_that_moved_over_1_Å": [], "band": [[0.0, 0.0], [0.2, 0.08], [0.6, 0.47], [1.1, 0.72], [1.5, 0.45], [1.9, 0.16], [2.1, 0.11]], "moved_with_spin": false, "rise_in_the_cell's_pressure_from_start_to_top_GPa": 0.72, "estimated_change_at_a_relaxed_volume_eV": {"barrier": 0.0}}}], "run_times": ["r²SCAN relaxations and elastic bands in our DFT code, for a hop into a vacancy, 4 runs (111 atoms): 37 to 59 s each on one H200.", "searches for lower electronic states, and single points in r²SCAN, PBEsol and RPBE, in our DFT code, 6 runs (111 to 112 atoms): 36 to 115 s each on one H200.", "a search for paths on the learned potential PET-MAD-S 1.6, 4 runs (111 atoms): 440 to 748 s each on 4 vCPUs (AMD EPYC, Intel Xeon).", "r²SCAN relaxations and elastic bands in our DFT code, for a hop into a vacancy, 4 runs (111 atoms): 26 to 43 s each on one H100.", "searches for lower electronic states, and single points in r²SCAN, PBEsol and RPBE, in our DFT code, 11 runs (111 to 112 atoms): 31 to 143 s each on one H100.", "r²SCAN relaxations in our DFT code, of a guest on the host's site, 4 runs (112 atoms): 191 to 1,001 s each on 8 vCPUs (Intel Xeon).", "r²SCAN relaxation of an element's crystal in our DFT code, 2 runs (1 to 2 atoms): 7 to 9 s each on 8 vCPUs (AMD EPYC).", "PBEsol relaxation of an element's crystal in our DFT code, 2 runs (1 to 2 atoms): 6 to 7 s each on 8 vCPUs (AMD EPYC).", "RPBE relaxation of an element's crystal in our DFT code, 2 runs (1 to 2 atoms): 7 to 8 s each on 8 vCPUs (AMD EPYC)."]}